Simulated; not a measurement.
{"material": "amorphous Si₂₉Ge₂₁Se₃₉Te₁₁", "family": "infrared chalcogenide glasses", "design": {"base": "Se", "second": "Ge", "second_percent": 21, "third": "Te", "third_percent": 11, "fourth": "Si", "fourth_percent": 29}, "nominal_atomic_percent": {"Ge": 21.0, "Se": 39.0, "Si": 29.0, "Te": 11.0}, "method": "One cell of this glass, which learned potentials quenched from the melt and DFT then relaxed. One cell's values scatter about the glass's. The melts were cooled under a load, which was chosen to bring six trial glasses near their measured densities. So fast a quench leaves more disorder than a real glass has, and the composition may really crystallise or unmix. VASP then calculated the cells in r²SCAN+rVV10 at one k-point, without spin. A cell counts as relaxed if no force is over 0.15 eV/Å. A learned potential proposes how the ions follow a strain or a field, and directions in which it slides are pinned. That can leave one cell's modulus a fifth too high. The moduli are Voigt's averages, an upper bound. Neighbours are counted within 0.4 Å of the sum of their covalent radii but not across four-membered rings, and their means are over the atoms. The mean bond length averages each kind of bond's median. The formation energy is from the elements' crystals and molecules, whose runs had their own cutoff and k-meshes, with no correction. The electrons' responses are plain r²SCAN's. The spectrum is of independent electrons on a finer mesh, with the empty bands raised by HSE06's shift. Tauc's line is fitted where α is 100,000 to 400,000 per cm. The index is at 1550 nm, from that spectrum alone. The index leaves out the defects' absorption, below the Tauc gap or under 0.25 eV in r²SCAN. A nearly gapless cell's index can be a fifth from the others'.", "check_against_measurements": {"summary": "Against measurements on chalcogenide films and glasses, this method's mean error, and its root-mean-square error in a change, were: density 3% low and 4% (32 cases, and 1 with no value); Young's modulus 14% low and 20% (32 cases); index 7% high and 11% (18 cases); dielectric constant κ 4% high and 24% (8 cases, and 2 with no value); Tauc gap 22% low and 29% (27 cases). Over amorphous materials of all sorts, they were 1% high and 2% for 50 bond lengths, and 1% high and 13% for 53 coordination numbers. Between like materials the Tauc gap did no better than predicting no change. There were too few cases to judge dielectric constant κ. No formation energy or thermal conductivity was compared.", "properties": {"density": {"bar": "met", "least_change_taken_as_resolved": "10%"}, "Young's modulus": {"bar": "missed, with an error in a change of 20%, against a bar of 13% and 44% for predicting no change", "least_change_taken_as_resolved": "22%"}, "refractive index": {"bar": "missed, with an error in a change of 11%, against a bar of 3.5% and 22% for predicting no change", "least_change_taken_as_resolved": "13%"}, "mean bond length": {"bar": "missed, with an error in a change of 2.7% among films, against a bar of 2% and 22% for predicting no change", "least_change_taken_as_resolved": "4%"}, "mean coordination number": {"bar": "missed, with an error in a change of 13% (15% among films), against a bar of 10% and 69% for predicting no change", "least_change_taken_as_resolved": "17%"}}, "failed": {"Tauc gap, between like materials": "an error in a change of 29%, against a bar of 9% and 24% for predicting no change"}}, "atoms_in_the_cell": {"Ge": 21, "Se": 39, "Si": 29, "Te": 11}, "density_g_per_cm3": 3.974, "youngs_modulus_gpa": 32.262, "mean_coordination": 2.98, "mean_bond_length_angstrom": 2.4, "formation_energy_ev_per_atom": -0.17, "static_dielectric_constant": 10.052, "refractive_index": 2.834, "tauc_gap_ev": 1.454, "bulk_modulus_gpa": 24.438, "shear_modulus_gpa": 12.602, "electronic_dielectric_constant": 7.584, "hse06_gap_between_levels_at_gamma_ev": 0.902, "failures": [], "structure_from_the_learned_potential": {"cubic_cell_side_angstrom": 14.209, "positions_angstrom": {"Ge": [[2.691, 6.506, 0.468], [8.872, 9.842, 13.974], [13.788, 12.709, 3.324], [7.563, 7.883, 5.41], [10.133, 5.714, 12.866], [7.623, 6.591, 2.093], [6.5, 4.777, 0.911], [1.353, 10.943, 8.026], [13.678, 12.305, 11.394], [13.468, 8.047, 0.299], [2.42, 4.798, 9.286], [4.496, 1.252, 2.362], [11.586, 8.454, 1.732], [9.71, 10.814, 3.544], [4.092, 4.439, 0.119], [10.65, 10.678, 1.277], [0.354, 5.291, 7.898], [12.98, 11.771, 1.108], [0.007, 9.857, 11.277], [3.932, 7.917, 12.966], [7.119, 8.946, 1.51]], "Se": [[3.125, 11.737, 12.513], [3.201, 2.833, 6.489], [3.226, 9.796, 9.583], [13.042, 11.655, 5.379], [13.895, 5.393, 2.818], [8.879, 7.212, 8.813], [11.079, 3.607, 3.608], [6.388, 8.525, 10.889], [6.501, 0.879, 5.066], [9.467, 13.313, 6.323], [6.101, 11.317, 4.713], [10.424, 0.214, 2.704], [13.411, 4.71, 13.282], [8.535, 0.021, 9.462], [3.874, 13.203, 7.09], [4.584, 1.23, 9.669], [7.594, 10.949, 8.679], [7.835, 3.67, 9.844], [1.091, 13.209, 9.51], [1.319, 2.894, 10.569], [3.423, 0.813, 13.038], [10.785, 1.689, 11.596], [4.497, 4.251, 11.822], [5.773, 8.105, 7.005], [11.824, 1.385, 8.108], [10.997, 6.068, 6.039], [8.781, 2.942, 6.581], [5.71, 4.459, 4.611], [7.762, 2.925, 1.852], [10.804, 9.618, 7.001], [11.663, 12.363, 10.045], [1.049, 2.503, 1.167], [0.389, 0.228, 6.362], [1.646, 6.556, 10.979], [13.806, 9.564, 8.984], [12.582, 8.331, 3.855], [7.451, 5.575, 12.967], [13.758, 3.73, 6.26], [7.249, 1.697, 12.725]], "Si": [[11.423, 1.481, 4.357], [6.579, 10.821, 10.744], [4.301, 11.605, 10.564], [12.799, 8.207, 12.27], [9.595, 4.504, 5.121], [3.448, 13.442, 9.33], [10.814, 0.243, 9.807], [1.513, 3.63, 5.082], [2.378, 9.612, 11.868], [9.204, 13.047, 4.044], [7.148, 8.695, 8.728], [11.516, 10.061, 4.867], [2.823, 0.379, 3.753], [13.651, 6.177, 11.431], [6.177, 2.508, 3.474], [6.902, 13.253, 3.711], [7.639, 5.712, 4.337], [2.631, 0.634, 6.033], [1.502, 5.853, 4.25], [8.628, 1.764, 10.895], [10.318, 1.221, 6.396], [0.336, 5.977, 0.682], [13.671, 0.722, 4.265], [3.247, 2.235, 0.602], [9.587, 7.718, 6.712], [3.303, 2.216, 11.272], [7.547, 9.762, 3.789], [1.186, 1.988, 3.401], [6.779, 3.708, 11.825]], "Te": [[3.269, 7.12, 2.955], [5.955, 13.556, 1.403], [1.012, 7.316, 6.272], [13.39, 13.712, 13.586], [7.956, 11.874, 12.591], [10.161, 6.164, 1.354], [0.765, 10.065, 0.701], [12.372, 5.487, 9.394], [10.209, 8.356, 12.0], [2.156, 12.28, 3.049], [4.848, 9.693, 0.603]]}}, "structure_relaxed_by_dft": {"cubic_cell_side_angstrom": 14.18, "positions_angstrom": {"Ge": [[2.66, 6.473, 0.395], [8.621, 9.618, 13.689], [13.683, 12.68, 3.285], [7.523, 7.904, 5.412], [10.51, 5.309, 13.092], [7.435, 6.79, 2.095], [6.411, 4.893, 0.913], [1.367, 10.9, 8.0], [13.698, 12.252, 11.402], [13.407, 8.045, 0.3], [2.514, 4.629, 9.187], [4.453, 1.319, 2.425], [11.468, 8.49, 1.678], [9.641, 10.776, 3.527], [4.068, 4.44, 0.088], [10.355, 10.629, 1.151], [0.466, 5.251, 7.837], [12.751, 11.712, 1.114], [0.056, 9.819, 11.25], [4.011, 8.04, 13.08], [6.998, 9.213, 1.525]], "Se": [[3.114, 11.718, 12.42], [3.195, 2.806, 6.438], [3.214, 9.73, 9.519], [12.947, 11.715, 5.397], [13.829, 5.373, 2.842], [8.878, 7.183, 8.74], [11.029, 3.598, 3.525], [6.357, 8.512, 10.862], [6.544, 0.969, 5.118], [9.469, 13.337, 6.321], [6.061, 11.389, 4.844], [10.366, 0.23, 2.696], [13.375, 4.724, 13.221], [8.558, 14.176, 9.444], [3.846, 13.169, 7.025], [4.572, 1.191, 9.633], [7.586, 10.91, 8.643], [7.862, 3.626, 9.891], [1.071, 13.169, 9.461], [1.321, 2.817, 10.533], [3.453, 0.816, 13.043], [10.796, 1.591, 11.646], [4.527, 4.221, 11.769], [5.72, 8.059, 7.002], [11.814, 1.411, 8.13], [11.0, 6.177, 5.837], [8.853, 3.069, 6.611], [5.677, 4.526, 4.76], [7.666, 3.064, 1.929], [10.803, 9.621, 6.976], [11.709, 12.292, 10.017], [1.01, 2.494, 1.139], [0.357, 0.244, 6.346], [1.9, 6.41, 10.94], [13.798, 9.51, 8.958], [12.656, 8.492, 3.737], [7.546, 5.457, 13.018], [13.736, 3.745, 6.211], [7.243, 1.598, 12.736]], "Si": [[11.384, 1.503, 4.335], [6.543, 10.824, 10.708], [4.286, 11.565, 10.469], [12.927, 8.08, 12.194], [9.575, 4.575, 5.034], [3.424, 13.401, 9.269], [10.826, 0.202, 9.809], [1.509, 3.589, 5.026], [2.412, 9.56, 11.843], [9.171, 13.027, 4.056], [7.132, 8.662, 8.706], [11.486, 10.086, 4.831], [2.751, 0.345, 3.718], [13.873, 6.155, 11.337], [6.106, 2.608, 3.557], [6.873, 13.291, 3.792], [7.589, 5.748, 4.283], [2.598, 0.621, 5.989], [1.546, 5.774, 4.186], [8.638, 1.707, 10.924], [10.311, 1.282, 6.401], [0.314, 5.992, 0.731], [13.614, 0.715, 4.248], [3.225, 2.25, 0.613], [9.567, 7.745, 6.659], [3.322, 2.196, 11.253], [7.455, 9.811, 3.854], [1.137, 1.977, 3.361], [6.811, 3.645, 11.879]], "Te": [[3.294, 7.033, 2.891], [5.965, 13.619, 1.47], [1.208, 7.26, 6.216], [13.402, 13.663, 13.585], [7.657, 11.912, 12.65], [10.045, 6.236, 1.566], [0.676, 10.129, 0.659], [12.503, 5.53, 9.325], [10.497, 7.693, 11.813], [2.095, 12.235, 2.983], [4.52, 9.745, 0.939]]}}, "run_times": ["melt and quench on a learned NEP in LAMMPS, and an anneal on PET-MAD-S 1.6, 6 runs (100 atoms): 1,300 to 1,355 s each on 4 vCPUs (AMD EPYC).", "r²SCAN+rVV10 relaxation in VASP, 6 runs (100 atoms): 334 to 1,159 s each on 16 vCPUs (AMD EPYC, Intel Xeon).", "r²SCAN response to a field in VASP, 3 runs (100 atoms): 1,399 to 3,438 s each on 16 vCPUs (AMD EPYC).", "r²SCAN+rVV10 force constants in VASP, 3 runs (100 atoms): 409 to 553 s each on 16 vCPUs (AMD EPYC, Intel Xeon).", "r²SCAN+rVV10 elastic constants in VASP, 6 runs (100 atoms): 565 to 1,793 s each on 16 vCPUs (AMD EPYC, Intel Xeon).", "HSE06 levels in VASP, 4 runs (100 atoms): 131 to 229 s each on 16 vCPUs (AMD EPYC, Intel Xeon).", "r²SCAN optical spectrum in VASP, 4 runs (100 atoms): 333 to 775 s each on 16 vCPUs (AMD EPYC, Intel Xeon).", "r²SCAN response to a field in VASP, with no result: 5,900 s on 16 vCPUs (AMD EPYC)."]}